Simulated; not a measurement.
{"material": "amorphous Hf₅₁Al₃₃Zr₁₆ oxide", "family": "amorphous high-κ oxides", "design": {"base": "Hf", "second": "Al", "second_percent": 33, "third": "Zr", "third_percent": 16, "fourth": null, "fourth_percent": 0, "nitrogen": 0}, "nominal_atomic_percent": {"Al": 11.64, "Hf": 17.99, "O": 64.73, "Zr": 5.64}, "method": "One cell of this glass, which learned potentials quenched from the melt and DFT then relaxed. One cell's values scatter about the glass's. Springs kept the hot anions from pairing. So fast a quench leaves more disorder than a real glass has, and the composition may really crystallise or unmix. VASP then calculated the cells in r²SCAN+rVV10 at one k-point, without spin. A cell counts as relaxed if no force is over 0.15 eV/Å. A learned potential proposes how the ions follow a strain or a field, and directions in which it slides are pinned. That can leave one cell's modulus a fifth too high. The moduli are Voigt's averages, an upper bound. Neighbours are counted within 1.32 times the cation's usual distance to its three nearest anions, and their means are over the cations. The mean bond length averages each kind of bond's median. The formation energy is from the elements' crystals and molecules, whose runs had their own cutoff and k-meshes, with no correction. The electrons' responses are plain r²SCAN's. The spectrum is of independent electrons on a finer mesh, with the empty bands raised by HSE06's shift. Tauc's line is fitted where α is 30,000 to 200,000 per cm, and no gap is given where it ends well below the cells' lowest transitions. The index is at 633 nm, from ε∞ in a finite field, with that spectrum's dispersion.", "check_against_measurements": {"summary": "Against measurements on dense films and bulk glasses of oxides and oxynitrides, this method's mean error, and its root-mean-square error in a change, were: density 1% low and 5% (45 cases); Young's modulus 18% low and 21% (29 cases); index 1% high and 3% (34 cases); dielectric constant κ 3% low and 37% (76 cases); Tauc gap 13% low and 23% (31 cases, and 1 with no value). Over amorphous materials of all sorts, they were 1% high and 2% for 50 bond lengths, and 1% high and 13% for 53 coordination numbers. No formation energy or thermal conductivity was compared.", "properties": {"density": {"bar": "met", "least_change_taken_as_resolved": "12%"}, "Young's modulus": {"bar": "missed, with an error in a change of 21% (23% among films), against a bar of 11% and 64% for predicting no change", "least_change_taken_as_resolved": "26%"}, "refractive index": {"bar": "missed, with an error in a change of 4.1% among films, against a bar of 3.5% and 19% for predicting no change", "least_change_taken_as_resolved": "7%"}, "dielectric constant κ": {"bar": "missed, with an error in a change of 37% (45% among films), against a bar of 15% and 90% for predicting no change", "least_change_taken_as_resolved": "57%"}, "Tauc gap": {"bar": "missed, with an error in a change of 23%, against a bar of 9% and 39% for predicting no change", "least_change_taken_as_resolved": "26%"}, "mean bond length": {"bar": "missed, with an error in a change of 2.7% among films, against a bar of 2% and 22% for predicting no change", "least_change_taken_as_resolved": "4%"}, "mean coordination number": {"bar": "missed, with an error in a change of 13% (15% among films), against a bar of 10% and 69% for predicting no change", "least_change_taken_as_resolved": "17%"}}}, "atoms_in_the_cell": {"Al": 12, "Hf": 18, "O": 66, "Zr": 6}, "density_g_per_cm3": 7.149, "youngs_modulus_gpa": 160.314, "mean_coordination": 5.833, "mean_bond_length_angstrom": 2.036, "formation_energy_ev_per_atom": -3.548, "static_dielectric_constant": 15.174, "refractive_index": 2.01, "tauc_gap_ev": 5.597, "bulk_modulus_gpa": 116.753, "shear_modulus_gpa": 63.059, "electronic_dielectric_constant": 3.933, "hse06_gap_between_levels_at_gamma_ev": 5.506, "failures": [], "structure_from_the_learned_potential": {"cubic_cell_side_angstrom": 10.615, "positions_angstrom": {"Al": [[6.187, 8.432, 4.371], [2.435, 8.594, 9.202], [8.013, 10.507, 2.468], [9.8, 9.086, 0.195], [0.424, 7.858, 5.152], [0.274, 9.016, 7.447], [10.565, 1.509, 0.843], [2.86, 3.316, 7.894], [4.587, 1.107, 4.42], [4.072, 8.948, 2.773], [8.112, 2.133, 6.504], [5.621, 9.603, 0.349]], "Hf": [[9.785, 4.638, 1.224], [5.931, 4.808, 7.855], [8.13, 6.556, 6.158], [5.698, 1.109, 8.175], [6.487, 2.226, 1.281], [9.549, 2.277, 3.78], [3.295, 0.983, 10.339], [1.035, 10.254, 2.864], [7.458, 6.581, 10.184], [4.983, 5.985, 2.186], [8.276, 3.167, 9.413], [1.695, 7.06, 1.4], [0.223, 1.323, 8.533], [2.59, 3.001, 1.969], [8.45, 9.924, 5.983], [2.074, 2.467, 5.174], [5.535, 8.153, 7.789], [2.907, 5.03, 10.052]], "O": [[7.082, 6.625, 8.064], [9.602, 5.636, 7.206], [9.182, 5.067, 9.854], [4.971, 0.023, 9.696], [9.726, 6.59, 4.745], [9.088, 0.987, 5.265], [6.759, 5.102, 5.996], [3.349, 0.892, 5.715], [1.638, 6.516, 5.185], [5.638, 6.342, 0.415], [9.982, 10.452, 7.535], [3.498, 8.47, 7.838], [2.809, 7.184, 10.259], [1.417, 9.051, 6.12], [8.339, 3.169, 0.867], [9.26, 4.299, 3.215], [7.394, 0.552, 7.084], [3.87, 1.875, 8.462], [9.263, 7.708, 9.828], [5.057, 10.048, 4.11], [6.953, 8.398, 6.203], [10.509, 8.788, 3.742], [7.553, 1.717, 2.986], [8.336, 6.204, 1.44], [10.326, 2.596, 10.041], [2.003, 10.356, 9.252], [7.34, 6.918, 4.186], [10.078, 0.139, 10.285], [0.762, 8.779, 1.116], [6.847, 4.635, 9.6], [6.073, 4.067, 2.273], [2.633, 9.516, 3.715], [0.854, 1.186, 4.084], [6.754, 2.93, 7.577], [0.913, 5.502, 0.211], [1.695, 4.825, 8.404], [6.289, 8.446, 9.715], [2.132, 4.137, 3.736], [6.645, 0.053, 1.332], [4.504, 7.868, 5.239], [4.641, 6.302, 7.243], [0.9, 7.913, 8.601], [6.837, 1.81, 9.876], [0.168, 6.217, 2.468], [5.617, 7.986, 2.687], [3.246, 3.935, 6.236], [8.669, 8.995, 1.583], [5.666, 2.308, 5.003], [3.264, 7.242, 2.569], [9.642, 8.262, 6.426], [3.331, 4.9, 1.443], [4.002, 9.642, 1.13], [2.448, 2.997, 10.407], [4.434, 2.045, 1.123], [5.146, 10.059, 7.061], [4.202, 4.295, 8.78], [9.298, 2.419, 7.789], [1.548, 2.201, 7.317], [0.412, 3.033, 1.924], [1.704, 0.95, 1.282], [3.38, 1.987, 3.5], [7.775, 9.48, 3.991], [9.724, 0.682, 2.272], [4.858, 5.271, 4.166], [0.186, 3.314, 5.204], [8.231, 3.232, 5.163]], "Zr": [[3.607, 5.895, 5.525], [6.55, 3.855, 4.274], [8.862, 7.461, 2.961], [0.028, 6.003, 8.794], [3.431, 9.509, 5.91], [0.358, 5.023, 4.258]]}}, "structure_relaxed_by_dft": {"cubic_cell_side_angstrom": 10.608, "positions_angstrom": {"Al": [[6.186, 8.434, 4.364], [2.436, 8.584, 9.201], [8.003, 10.508, 2.469], [9.794, 9.084, 0.191], [0.416, 7.861, 5.151], [0.273, 9.01, 7.455], [10.552, 1.517, 0.845], [2.855, 3.324, 7.896], [4.592, 1.104, 4.42], [4.071, 8.944, 2.767], [8.105, 2.119, 6.497], [5.616, 9.599, 0.347]], "Hf": [[9.781, 4.635, 1.221], [5.926, 4.794, 7.841], [8.116, 6.547, 6.15], [5.689, 1.109, 8.163], [6.483, 2.224, 1.272], [9.554, 2.274, 3.784], [3.3, 0.986, 10.334], [1.033, 10.253, 2.856], [7.448, 6.573, 10.173], [4.99, 5.979, 2.184], [8.276, 3.166, 9.406], [1.692, 7.053, 1.408], [0.22, 1.324, 8.535], [2.586, 3.0, 1.976], [8.448, 9.91, 5.997], [2.072, 2.47, 5.181], [5.531, 8.148, 7.783], [2.932, 5.034, 10.062]], "O": [[7.074, 6.623, 8.054], [9.603, 5.628, 7.194], [9.174, 5.068, 9.851], [4.973, 0.022, 9.682], [9.708, 6.597, 4.739], [9.069, 0.979, 5.254], [6.76, 5.085, 5.99], [3.347, 0.884, 5.708], [1.633, 6.524, 5.187], [5.596, 6.307, 0.378], [9.966, 10.444, 7.534], [3.496, 8.456, 7.835], [2.806, 7.182, 10.264], [1.407, 9.055, 6.117], [8.341, 3.157, 0.866], [9.253, 4.293, 3.219], [7.39, 0.544, 7.094], [3.864, 1.881, 8.459], [9.26, 7.702, 9.818], [5.06, 10.041, 4.091], [6.95, 8.395, 6.195], [10.503, 8.787, 3.734], [7.552, 1.719, 2.982], [8.316, 6.196, 1.438], [10.33, 2.611, 10.037], [1.996, 10.345, 9.241], [7.324, 6.907, 4.183], [10.067, 0.149, 10.282], [0.761, 8.776, 1.117], [6.849, 4.63, 9.583], [6.073, 4.066, 2.264], [2.63, 9.508, 3.706], [0.859, 1.191, 4.085], [6.754, 2.921, 7.566], [0.916, 5.5, 0.213], [1.708, 4.815, 8.408], [6.291, 8.435, 9.722], [2.119, 4.136, 3.741], [6.639, 0.061, 1.327], [4.514, 7.871, 5.222], [4.645, 6.299, 7.222], [0.91, 7.895, 8.59], [6.82, 1.819, 9.868], [0.156, 6.216, 2.467], [5.621, 7.983, 2.668], [3.257, 3.938, 6.237], [8.659, 8.997, 1.574], [5.676, 2.296, 5.021], [3.27, 7.237, 2.574], [9.641, 8.245, 6.434], [3.316, 4.908, 1.464], [3.994, 9.644, 1.123], [2.455, 3.0, 10.404], [4.427, 2.044, 1.13], [5.138, 10.05, 7.05], [4.207, 4.289, 8.773], [9.286, 2.402, 7.785], [1.546, 2.208, 7.313], [0.402, 3.025, 1.929], [1.702, 0.955, 1.277], [3.39, 1.995, 3.506], [7.774, 9.469, 3.981], [9.717, 0.68, 2.272], [4.867, 5.262, 4.161], [0.182, 3.313, 5.221], [8.239, 3.234, 5.168]], "Zr": [[3.603, 5.894, 5.51], [6.561, 3.844, 4.265], [8.847, 7.464, 2.953], [0.036, 5.99, 8.786], [3.421, 9.496, 5.904], [0.345, 5.023, 4.277]]}}, "run_times": ["melt and quench on the learned potential PET-MAD-S 1.6 (102 atoms): 8,041 s on 4 vCPUs (AMD EPYC).", "r²SCAN+rVV10 relaxation in VASP, 6 runs (97 to 102 atoms): 172 to 469 s each on 16 vCPUs (AMD EPYC).", "r²SCAN response to a field in VASP, 4 runs (99 to 102 atoms): 763 to 1,907 s each on 16 vCPUs (AMD EPYC, Intel Xeon).", "r²SCAN+rVV10 force constants in VASP, 4 runs (99 to 102 atoms): 388 to 820 s each on 16 vCPUs (AMD EPYC, Intel Xeon).", "r²SCAN+rVV10 elastic constants in VASP, 6 runs (97 to 102 atoms): 679 to 1,850 s each on 16 vCPUs (AMD EPYC, Intel Xeon).", "HSE06 levels in VASP, 4 runs (99 to 102 atoms): 176 to 252 s each on 16 vCPUs (AMD EPYC, Intel Xeon).", "r²SCAN optical spectrum in VASP, 4 runs (99 to 102 atoms): 369 to 735 s each on 16 vCPUs (AMD EPYC, Intel Xeon).", "melt and quench on the learned potential PET-MAD-S 1.6 (with VASP's single points, to correct its pressure), 5 runs (97 to 102 atoms): 3,555 to 9,560 s each on 4 vCPUs (AMD EPYC, Intel Xeon)."]}